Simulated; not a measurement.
{"formula": "Ca3Al11", "space_group": "Immm", "property": "Bader charges", "method": {"name": "r²SCAN, with Bader's analysis of the density", "program": "our DFT code", "known_error": "In our tests on over 100 crystals, our DFT code's and VASP's mean charges of an element differed by 0.01 e in the median, and by about 0.3 e at most, in perchlorates, where our DFT code's match a calculation with all the electrons."}, "notes": ["Sites are numbered by element in the order of the structure's list, and are given only where an element's atoms differ by 0.05 e or more.", "A Bader charge is not an oxidation state: in a salt it's usually smaller, and in an alloy it also counts how the atoms share the space.", "Our own script averages the atoms' charges, and gives any maximum of the density on a bond between two like atoms of a non-metal or metalloid to those atoms.", "Electrons between the atoms, as in an electride, count as an atom's unless the density has a maximum there."], "structure": {"cell": {"a": 4.384, "b": 10.06, "c": 12.833}, "sites": [["Ca", "2a", 0, 0, 0], ["Ca", "4i", 0, 0, 0.308], ["Al", "2d", 0.5, 0, 0.5], ["Al", "4h", 0, 0.2002, 0.5], ["Al", "8l", 0, 0.2784, 0.1405], ["Al", "8l", 0, 0.3697, 0.341]], "relaxed_in": "r²SCAN", "starting_structure": "a calculated one from the Alexandria database"}, "values": {"mean_charges_e": {"Ca": 1.3, "Al": -0.36}, "charges_of_unlike_sites_e": {"Al1": -0.12, "Al2": -0.19, "Al3": -0.36, "Al4": -0.49}, "mean_basin_volumes_Å3": {"Ca": 14.2, "Al": 21.9}}, "ground_state": {"method": "r²SCAN", "program": "our DFT code", "energy_above_hull_meV_per_atom": 14, "magnetic_order": "none"}, "run_times": {"this_property": ["Our DFT code, r²SCAN single point with Bader charges (14 atoms, 324 k-points): 13 s on 16 vCPUs (AMD EPYC)."]}}